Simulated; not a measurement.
{"formula": "Er2(CO3)3", "space_group": "I2_13", "property": "band gap", "method": {"name": "HSE06, without phonons or spin–orbit coupling", "program": "our DFT code"}, "notes": ["HSE06's band edges were sought on its k-mesh, at points where the ground state's bands lie at or near their edges, and where its own levels pointed to a narrower gap. So a place that symmetry doesn't fix is usually taken from those bands, and is only rough.", "Real 4f levels can lie within the gap, and absorb light below it.", "Coordinates of k are in the reciprocal axes of the conventional cell.", "The remaining notes are on the crystal's structure and ground state.", "Er is calculated as trivalent, with its 4f electrons held in the core, so their moment and levels are left out. Its PAW file is pslibrary's, regenerated with an added f projector that was set by agreement with VASP."], "structure": {"cell": {"a": 9.032}, "sites": [["Er", "8a", 0.0292, 0.0292, 0.0292], ["C", "12b", 0.339, 0, 0.25], ["O", "12b", 0.4808, 0, 0.25], ["O", "24c", -0.0011, 0.1267, 0.2704]], "relaxed_in": "r²SCAN", "starting_structure": "a guess, made by putting other elements into another crystal's structure, and relaxing or resizing it with learned potentials"}, "values": {"band_gap_eV": 7.84, "gap_type": "indirect", "valence_top_at": "H", "conduction_bottom_at": "near k = (0.27, 0, 0)", "least_direct_gap_eV": 7.93, "least_direct_gap_at": "near k = (0.27, 0, 0)"}, "ground_state": {"method": "r²SCAN", "program": "our DFT code", "energy_above_hull_meV_per_atom": 0, "band_gap_eV": 6.59, "magnetic_order_without_4f_moments": "none"}, "notes_on_the_results": {"on_the_method": {"known_error": "In our tests on 19 crystals other than halides to which it gave over 6 eV, HSE06 missed the measured gap, mostly an edge of absorption, by 0.65 eV on average, and was usually too narrow."}}, "run_times": {"this_property": ["Our DFT code, HSE06 single point with band energies (28 atoms, 3×3×3 k-mesh, bands at 5 k-points): 3.2 min on 16 vCPUs (Intel Xeon)."]}}